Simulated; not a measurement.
{"formula": "MgNb4Rh5", "space_group": "P4/mmm", "property": "electric field gradients and quadrupole couplings", "method": {"name": "r²SCAN", "program": "dft", "known_error": "In our tests on 74 crystals, 83 quadrupole couplings of various elements lay typically 10% from the measured ones, and within 25% four times in five, though small ones can be far off."}, "notes": ["The gradients are for atoms at rest. Vzz is the tensor's principal value of largest size. A coupling is the size of eQVzz/h, for the isotope's tabulated quadrupole moment Q (Stone, IAEA, INDC(NDS)-0833, 2021). A site's number counts its element's sites in the structure's order."], "caution": "Some of these results are doubtful; see the notes after them.", "values": {"sites": {"Mg": {"Vzz_1e21_V_per_m2": -0.01}, "Nb1": {"Vzz_1e21_V_per_m2": -1.11, "asymmetry": 0.0, "Vzz_axis": "along c", "isotope": "93Nb", "quadrupole_coupling_size_MHz": 8.61, "highest_NQR_line_MHz": 1.44}, "Nb2": {"Vzz_1e21_V_per_m2": -0.51, "asymmetry": 0.0, "Vzz_axis": "along c", "isotope": "93Nb", "quadrupole_coupling_size_MHz": 3.91, "highest_NQR_line_MHz": 0.652}, "Rh1": {"Vzz_1e21_V_per_m2": 2.06, "asymmetry": 0.0}, "Rh2": {"Vzz_1e21_V_per_m2": 6.21, "asymmetry": 0.0}, "Rh3": {"Vzz_1e21_V_per_m2": 3.15, "asymmetry": 0.0}}}, "structure": {"cell": {"a": 2.892, "c": 18.527}, "sites": [["Mg", "1a", 0, 0, 0], ["Nb", "2g", 0, 0, 0.1922], ["Nb", "2g", 0, 0, 0.3976], ["Rh", "1d", 0.5, 0.5, 0.5], ["Rh", "2h", 0.5, 0.5, 0.0958], ["Rh", "2h", 0.5, 0.5, 0.2951]], "relaxed_in": "r²SCAN", "starting_structure": "a calculated one from the Alexandria database"}, "ground_state": {"method": "r²SCAN", "program": "dft", "energy_above_hull_meV_per_atom": 34, "magnetic_order": "none"}, "notes_on_the_results": {"notes": ["At Nb1, a coarser mesh of k-points changes the gradient by 6%.", "At Nb2, a coarser mesh of k-points changes the gradient by 9%.", "By Löwdin's projections, Nb1's d orbitals hold 4.20 electrons, and dxy + dx²−y² − (dxz + dyz)/2 − dz² is +0.17, with z along the axis of Vzz; Nb2's d orbitals hold 4.21 electrons, and dxy + dx²−y² − (dxz + dyz)/2 − dz² is +0.16, with z along the axis of Vzz. These counts move charge from anions to cations, so they compare only between sites with like neighbours, and to about 0.03 electron. A positive imbalance makes Vzz more positive, but uneven p orbitals, which aren't counted, often outweigh it.", "At Mg, Rh1, Rh2 and Rh3, a coarser mesh of k-points may change the gradient by up to a quarter, or by 0.04 × 10²¹ V/m² where it is small.", "At Mg the asymmetry comes out as 0.00, and 25Mg's coupling and highest NQR line as 0.064 and 0.019 MHz. Only Vzz is given as a value, and it shows only that the gradient is near zero, since in a metal so small a one may be mostly the k-mesh's noise."]}, "run_times": {"this_property": ["r²SCAN single point with electric field gradients, 2 runs (10 atoms): 15 s (1,296 k-points) and 18 s (2,400 k-points) on 16 vCPUs (AMD EPYC).", "r²SCAN single point (10 atoms, 576 k-points): 29 s on 4 vCPUs (AMD EPYC).", "Together these used 11 vCPU-minutes."]}}